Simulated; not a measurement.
{"formula": "RbSnIO6", "space_group": "P6_322", "property": "Seebeck coefficient against doping and temperature", "of": {"carriers": "electrons"}, "method": {"name": "Boltzmann equation at a constant relaxation time, on HSE06's bands with spin–orbit coupling, as our own script fitted them to its levels and r²SCAN's", "program": "The DFT code and BoltzTraP2 26.3.1", "known_error": "In our only tests with gaps over 1 eV in r²SCAN, on three oxides and TiCoSb, whose gaps reach 2.2 eV, it fell short of all 14 measured coefficients, typically by a third. Our checks add no k-points between the lines that a note describes, so a value can occasionally be off by several times what they show, above all where many bands cross near an edge, as in a supercell."}, "notes": ["Each mass is that of one parabolic band with as many electrons and the same conductivity or Seebeck coefficient.", "The values without an axis are for grains of all orientations side by side.", "While one sign of carrier conducts, the coefficient depends on how the relaxation time changes with energy, and not on its length. The second set of values has scattering in proportion to the density of states, which in doped crystals missed measurements by more, nearly always falling short, and sometimes had the wrong sign.", "The highest power factor is sought among the dopings of 10¹⁷ to 10²¹ per cm³ that give the coefficient the carriers' own sign, and leave the Fermi level within 0.5 eV of the gap.", "Doping only moves the Fermi level in the static crystal's bands, which is crude at 10²¹ per cm³. Phonon drag and polarons are left out, and whether the crystal can be so doped or so heated isn't calculated.", "The remaining notes are on the crystal's structure and ground state.", "The gap in r²SCAN is typically 20 to 30% too narrow, by our tests."], "values": {"net_doping_per_cm3": [1e+18, 1e+19, 1e+20, 1e+21], "seebeck_coefficient_microvolt_per_K": {"300 K": [-424, -231, -80, -21], "600 K": [-516, -320, -142, -41], "900 K": [-571, -374, -188, -59]}, "seebeck_coefficient_with_scattering_by_density_of_states_microvolt_per_K": {"300 K": [-377, -188, -49, -5], "600 K": [-463, -268, -95, -10], "900 K": [-513, -316, -132, -18]}, "seebeck_coefficient_by_axis_microvolt_per_K": {"a": {"300 K": [-424, -232, -80, -25], "600 K": [-517, -321, -144, -46], "900 K": [-575, -378, -192, -65]}, "c": {"300 K": [-421, -229, -79, null], "600 K": [-510, -314, -134, null], "900 K": [-557, -360, -170, null]}}, "conductivity_over_relaxation_time_1e18_per_ohm_m_s": {"300 K": [0.049, 0.49, 4.6, 31], "600 K": [0.046, 0.46, 4.4, 31], "900 K": [0.044, 0.43, 4.2, 30]}, "conductivity_over_relaxation_time_by_axis_1e18_per_ohm_m_s": {"a": {"300 K": [0.058, 0.58, 5.5, 41], "600 K": [0.056, 0.55, 5.3, 41], "900 K": [0.053, 0.52, 5.1, 39]}, "c": {"300 K": [0.031, 0.31, 2.8, null], "600 K": [0.028, 0.28, 2.6, null], "900 K": [0.025, 0.25, 2.3, null]}}, "fermi_level_above_the_conduction_band_bottom_eV": {"300 K": [-0.06, 0.0, 0.12, 0.48], "600 K": [-0.18, -0.06, 0.11, 0.48], "900 K": [-0.32, -0.14, 0.07, 0.46]}, "conductivity_mass_in_electron_masses": {"300 K": [0.57, 0.58, 0.61, 0.9], "600 K": [0.61, 0.61, 0.64, 0.92], "900 K": [0.65, 0.65, 0.68, 0.95]}, "seebeck_mass_in_electron_masses": {"300 K": [0.58, 0.58, 0.6, 0.7], "600 K": [0.59, 0.59, 0.61, 0.68], "900 K": [0.61, 0.61, 0.62, 0.67]}, "highest_power_factor_over_relaxation_time_1e10_W_per_m_K2_s": {"300 K": 3.2, "600 K": 8.9, "900 K": 16}, "doping_at_that_power_factor_per_cm3": {"300 K": 4e+19, "600 K": 1e+20, "900 K": 2e+20}, "seebeck_coefficient_at_that_power_factor_microvolt_per_K": {"300 K": -135, "600 K": -134, "900 K": -140}, "gap_of_these_bands_eV": 4.19}, "structure": {"cell": {"a": 5.306, "c": 12.652}, "sites": [["Rb", "2a", 0, 0, 0], ["Sn", "2c", "1/3", "2/3", 0.25], ["I", "2d", "1/3", "2/3", 0.75], ["O", "12i", 0.0254, 0.3944, 0.8364]], "relaxed_in": "r²SCAN", "starting_structure": "a calculated one from the Materials Project"}, "ground_state": {"method": "r²SCAN", "program": "dft", "energy_above_hull_meV_per_atom": 38, "magnetic_order": "none"}, "notes_on_the_results": {"notes": ["The bands are r²SCAN's, corrected by a fit to HSE06's own levels at 38 k-points. Near the edges the fit misses a point that is left out of it by about 2 meV, on average.", "The bands have a gap of 4.19 eV.", "The sums count the calculated bands' states within 1.2 eV of the band edges, with BoltzTraP2's limit on the Fermi function's argument (fd._FD_XMAX) set to 60. For the second set, our script finds the mean squared velocity at each energy in bins of 0.005 meV, on up to eight randomly shifted k-meshes.", "BoltzTraP2 interpolated the bands from 91 k-points that symmetry leaves distinct, and misses further points near the edges by about 2 meV. The crystal's lattice planes lie up to 12.7 Å apart, so each k-point near a band edge was put on a line of 12 across the zone, at right angles to those planes. As a check, the sums were repeated with lines of half as many, and with a Fourier series that is smoother from one line to the next, each time with other random shifts. That changes the given tables of Seebeck coefficients and conductivities by 4% or less, with a coefficient's size taken as at least 86 μV/K and at most 500. Any that it changes by over 5%, or doesn't give, is null, as is an axis's coefficient wherever its conductivity is. So is any mass or power factor that rests on one, or itself changes by over 10%, or whose best doping isn't settled."]}, "run_times": {"this_property": ["r²SCAN+SOC single point with band energies, 4 runs (18 atoms, 50 k-points): from 21 s (bands at 6 k-points) to 28 s (bands at 16 k-points) on 16 vCPUs, summing to 99 s.", "Gaussian-process model of a hybrid's correction to the bands, 3 runs: 1 to 2 s each on 4 vCPUs (AMD EPYC), summing to 4 s.", "HSE06+SOC single point with band energies, 5 runs (18 atoms, 32 k-points, bands at 6 k-points, light settings): 4.4 to 7.3 min each on 32 vCPUs (Intel Xeon), summing to 28 min.", "r²SCAN+SOC single point with band energies (18 atoms, 50 k-points, bands at 62 k-points): 32 s on 16 vCPUs (AMD EPYC).", "BoltzTraP2, band interpolation and Boltzmann transport, 3 runs (18 atoms, 34 bands): from 40 s (91 irreducible k-points) to 43 s (58 irreducible k-points) on 4 vCPUs (AMD EPYC), summing to 2.1 min.", "Together these used 16 vCPU-hours."]}}